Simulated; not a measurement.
{"formula": "AgCr(SO4)2", "space_group": "C2/m", "property": "refractive index and optical absorption", "method": {"name": "r²SCAN+U by independent particles, moved to HSE06's gap, without excitons, local fields, phonons or spin–orbit coupling", "program": "dft", "known_error": "We have no test on magnets, and in our tests on 54 other crystals with direct gaps over 1.2 eV, it missed the refractive index measured below the gap by 3% on average."}, "notes": ["In a magnet one shift for all transitions is crude, and those within an ion's own shell, which colour many such crystals, are missing.", "The onsets share the error of HSE06's gap. In our tests on 44 magnetic insulators of 3d metals, HSE06 missed the measured gap, mostly an edge of absorption, by 0.7 eV on average, and was usually too wide.", "The remaining notes are on the crystal's structure and ground state.", "In our tests on oxides, the gap in r²SCAN with a U missed measured ones by 0.5 eV on average, and was about as often too wide as too narrow.", "r²SCAN+U can choose the wrong magnetic order, or give one to a crystal that really has none."], "structure": {"cell": {"a": 7.998, "b": 5.16, "c": 7.249, "beta": 91.18}, "sites": [["Ag", "2a", 0, 0, 0], ["Cr", "2c", 0, 0, 0.5], ["S", "4i", 0.3597, 0, 0.7135], ["O", "4i", 0.2401, 0, 0.5556], ["O", "4i", 0.2852, 0, 0.893], ["O", "8j", 0.0305, 0.2657, 0.3044]], "relaxed_in": "r²SCAN+U (U = 1 eV on Cr)", "starting_structure": "a calculated one from the Materials Project"}, "values": {"refractive_index_at_long_wavelengths": 1.75, "electronic_permittivity": 3.08, "refractive_index_at_589_nm": 1.78, "refractive_index_at_589_nm_by_polarisation": {"at 35° from a": 1.77, "nearly perpendicular to the ac plane": 1.77, "at 34° from c": 1.81}, "birefringence_at_long_wavelengths": 0.035, "birefringence_at_589_nm": 0.044, "abbe_number": 35, "onset_of_direct_absorption_at_1_per_μm_eV": 4.2, "onset_above_band_gap_eV": 0.01, "onset_of_direct_absorption_at_10_per_μm_eV": 4.24, "direct_absorption_at_589_nm_per_μm": 0, "efficiency_of_an_ideal_solar_cell_0.5_μm_thick_by_direct_absorption_percent": 0.0}, "ground_state": {"method": "r²SCAN+U", "program": "dft", "energy_above_hull_meV_per_atom": 0, "magnetic_order": "antiferromagnetic"}, "notes_on_the_results": {"notes": ["Every transition is moved up by 1.54 eV, which makes the least direct gap 4.20 eV, as in HSE06. That is also its band gap, to within 0.02 eV.", "The transition across r²SCAN+U's least direct gap is weak: its Kane energy 2|p|²/m is 0.22 eV, as a mean over polarisations. No transition at that point up to 3.0 eV higher has a mean Kane energy of 1 eV. But absorption is strong just above that gap, so the transition across the least direct gap doesn't describe the edge.", "Some polarisation reaches 1 per μm at 4.20 eV, and at 4.34 eV all of them do, a spread of 0.14 eV. The first polarisation lies at 40° from a and the last at 44° from a, 82° apart.", "Up to 11 eV, the mean ε₂, smoothed, has peaks of 1.2 at 4.4 eV, 1.8 at 6.2 eV, 2.5 at 7.7 eV and 2.1 at 9.1 eV."]}, "run_times": {"this_property": ["HSE06 single point with band energies (24 atoms, 30 k-points, bands at 9 k-points, spin-polarised): 71 s on 16 vCPUs (AMD EPYC).", "r²SCAN+U single point with independent-particle optics, 2 runs (24 atoms, 144 k-points, spin-polarised): 56 s (1 k-point for the optics, 47 empty bands) and 27 min (77 empty bands) on 16 vCPUs (AMD EPYC).", "Together these used 7.8 vCPU-hours."]}}